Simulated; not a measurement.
{"formula": "C4H10O2SSn", "space_group": "Pnma", "property": "band gap under pressure", "method": {"name": "r²SCAN+rVV10, from cells of slightly less and more volume with the shape and atoms relaxed, at 0 K", "program": "dft", "known_error": "In our tests of r²SCAN on nine mostly stiff crystals without moments, the gap's dE/d ln V was on average 1.0 eV from the measured one and its dE/dP 7 meV per GPa, though a soft crystal's error per GPa can be many times that."}, "notes": ["Its molecules, chains or layers are only weakly bound to one another, so the modulus, and any slope per GPa, is rough.", "The slopes leave out spin–orbit coupling, which can change them.", "The remaining notes are on the crystal's structure and ground state.", "The gap in r²SCAN+rVV10 is typically 20 to 30% too narrow, by our tests."], "caution": "Some of these results are doubtful; see the notes after them.", "values": {"gap_slope_with_pressure_meV_per_GPa": 102, "gap_slope_with_log_volume_eV": -1.21, "least_direct_gap_slope_with_log_volume_eV": -1.21, "hydrostatic_bulk_modulus_GPa": 11.9}, "structure": {"cell": {"a": 9.514, "b": 7.633, "c": 10.673}, "sites": [["Sn", "4c", 0.0906, 0.25, 0.1854], ["H", "4c", 0.2214, 0.25, 0.6091], ["H", "4c", 0.1759, 0.25, 0.9286], ["H", "8d", -0.0141, 0.0836, 0.8353], ["H", "8d", 0.0486, 0.0015, 0.6886], ["H", "8d", 0.1222, 0.1342, 0.4944], ["H", "8d", 0.1312, 0.5645, 0.2944], ["C", "4c", 0.1865, 0.25, 0.5121], ["C", "4c", 0.3087, 0.25, 0.4239], ["C", "8d", 0.0406, 0.5071, 0.2476], ["O", "4c", 0.2892, 0.25, 0.3068], ["O", "4c", 0.4328, 0.25, 0.4681], ["S", "4c", 0.2707, 0.25, 0.022]], "relaxed_in": "r²SCAN+rVV10", "starting_structure": "a measured one from the Crystallography Open Database"}, "ground_state": {"method": "r²SCAN+rVV10", "program": "dft", "energy_above_hull_meV_per_atom": 127, "band_gap_eV": 4.37, "band_gap_with_spin_orbit_eV": 4.37, "magnetic_order": "none"}, "notes_on_the_results": {"notes": ["With 2% less and more volume (steps of 0.02 in ln V), and the shape and atoms relaxed, the pressure changes by +0.26 and −0.22 GPa, which is a bulk modulus of 11.9 GPa. Each 1% of volume changes a by 0.28%, b by 0.46% and c by 0.26%.", "The r²SCAN+rVV10 gap changes by +25 meV when squeezed and by −23 meV when stretched, so dE/d ln V is −1.21 eV and dE/dP is 101.7 meV per GPa.", "The gap stays direct, so the least direct gap has nearly the same slope.", "Its elastic constants didn't settle whether the structure is mechanically stable, and these results are for it with its symmetry kept."]}, "run_times": {"this_property": ["r²SCAN+rVV10 relaxation in a fixed cell, 8 runs (72 atoms, 54 k-points): from 37 s (1 step) to 2.3 min (9 steps) on 16 vCPUs (Intel Xeon), summing to 12 min.", "r²SCAN+rVV10 single point with band energies, 3 runs (72 atoms, 3×3×3 k-mesh, bands at 19 k-points): 17 to 28 s each on 16 vCPUs (Intel Xeon), summing to 70 s.", "Together these used 3.4 vCPU-hours."]}}